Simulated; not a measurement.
{"material": "monolayer PdSe₂ on Nb(110)", "family": "contacts to monolayer semiconductors", "design": {"channel": "PdSe2", "contact": "Nb", "face": null}, "system": "monolayer PdSe₂ on Nb(110)", "channel": "PdSe₂", "contact": "Nb", "contact_structure": "bcc", "contact_face": "(110)", "method": "One unstrained sheet on a slab of the contact, relaxed in r²SCAN+rVV10 by our DFT code, with 0.1 eV of Gaussian smearing, from a structure that the learned potential PET-MAD had chosen and relaxed. The free sheet's HSE06 band edges, with spin–orbit shifts from r²SCAN in VASP, are placed by the electrostatic potential at the sheet's innermost atoms. The values are the cells' weighted mean.", "check_against_measurements": {"summary": "Against published spectra of 18 monolayers on clean conductors (such as those of Bruix et al.), hole barriers were 0.20 eV off (root mean square, and 0.64 at worst), and the change from one channel to another 0.13 eV off, while three monolayer transistors' electron barriers (Xing et al. and Liu et al.) were 0.16 to 0.63 eV under the calculated ones. The change from one contact to another is much less sure: in those spectra it was 0.23 eV off, no better than predicting no change (0.20), and in devices, mostly of thicker flakes that were calculated as one sheet, it was 0.34 eV off against 0.42, a gain that rests on one laboratory's series, with only 5 of 14 large calculated changes measured at half their size or more. One more measured contact gave no result, as its relaxation didn't settle. A later comparison, with one spectrum each of MoSSe, WSSe, PtTe₂, phosphorene, arsenene and PbI₂ (such as that of Sakano et al.), was worse: their hole barriers were 0.38 eV off (0.73 for phosphorene), and a change of channel 0.41 eV, against 0.73 for predicting none. Beyond those, only the dichalcogenides of Mo and W, PtSe₂, InSe and GaSe were compared. The other properties, the metallic compounds and most of the other contacts weren't.", "properties": {"electron barrier": {"bar": "missed, with an error of 0.23 eV in a change of contact in spectra, against 0.20 for predicting no change, though it met the bar in devices and, over all the spectra, for a change of channel", "least_change_taken_as_resolved": "0.45 eV"}, "hole barrier": {"bar": "missed, with an error of 0.23 eV in a change of contact in spectra, against 0.20 for predicting no change, though it met the bar in devices and, over all the spectra, for a change of channel", "least_change_taken_as_resolved": "0.45 eV"}}, "failed": {"a barrier's change between two contacts, against spectra": "an error in a change of 0.23 eV, against a bar of 0.40 and 0.20 for predicting no change, though it beat that against devices"}}, "limits": "This is an ideal, clean and static contact to an undoped sheet, unlike a metal that is evaporated straight onto one. The free sheet's edges are moved rigidly, which leaves out the contact's screening of the gap and the mixing of their states. Barriers read from transistors can be far lower. Only pure Fe, Co and Ni have spin, and no charge density wave is looked for, though a contact's free top layer can relax into one. The sheet can shift one thin slab's work function by up to about 0.3 eV.", "caution": "Some of these results are doubtful; see the notes after them.", "definitions": "The electron barrier is the sheet's conduction edge less the Fermi level, and the hole barrier the Fermi level less its valence edge. The spacing is between the two facing planes of atoms. The work of separation parts the two without letting either relax.", "free_sheet": {"structure": "pentagonal", "lattice_A": [5.642, 5.847], "ionisation_energy_eV": 5.971, "electron_affinity_eV": 3.726}, "values": {"electron_barrier_eV": 1.013, "hole_barrier_eV": 1.232, "work_function_of_slab_underside_eV": 4.694, "vacuum_level_change_on_adding_sheet_eV": 0.608, "rigid_work_of_separation_J_per_m2": 4.969, "spacing_between_outer_planes_A": 2.029}, "cells": [{"contact_thickness": "4 planes", "contact_strains": [0.0352, -0.0422], "area_A2": 98.95, "weight": 0.5, "values": {"electron_barrier_eV": 1.018, "hole_barrier_eV": 1.227, "work_function_of_slab_underside_eV": 4.7, "vacuum_level_change_on_adding_sheet_eV": 0.607, "rigid_work_of_separation_J_per_m2": 4.987, "spacing_between_outer_planes_A": 2.027}, "largest_force_eV_per_A": 0.033, "structure_from_learned_potential": {"cell_A": [[5.642, 5.847, 0.0], [-11.283, 5.847, 0.0], [0.0, 0.0, 25.893]], "symbols": ["Se", "Se", "Pd", "Pd", "Se", "Se", "Se", "Se", "Pd", "Pd", "Se", "Se", "Se", "Se", "Pd", "Pd", "Se", "Se", "Nb", "Nb", "Nb", "Nb", "Nb", "Nb", "Nb", "Nb", "Nb", "Nb", "Nb", "Nb", "Nb", "Nb", "Nb", "Nb", "Nb", "Nb", "Nb", "Nb", "Nb", "Nb", "Nb", "Nb", "Nb", "Nb", "Nb", "Nb", "Nb", "Nb", "Nb", "Nb", "Nb", "Nb", "Nb", "Nb", "Nb", "Nb", "Nb", "Nb", "Nb", "Nb", "Nb", "Nb", "Nb", "Nb", "Nb", "Nb", "Nb", "Nb", "Nb", "Nb"], "positions_A": [[-10.04, 10.569, 16.157], [-9.644, 13.21, 18.405], [-8.58, 12.555, 16.217], [-2.667, 14.473, 16.262], [-7.422, 14.791, 15.941], [-4.63, 12.93, 15.977], [-4.474, 3.834, 18.353], [-3.047, 8.577, 18.893], [-3.573, 4.865, 16.244], [0.292, 8.332, 16.378], [-1.647, 9.859, 15.889], [-1.582, 6.545, 15.954], [-3.616, 10.798, 18.566], [-2.143, 13.827, 18.61], [-1.792, 11.836, 17.34], [1.13, 14.889, 16.963], [-0.821, 16.13, 16.154], [0.372, 12.618, 16.2], [-3.542, 9.914, 14.0], [-1.33, 8.156, 13.948], [0.785, 6.33, 14.107], [2.996, 4.548, 14.046], [-6.042, 8.55, 14.166], [-3.772, 6.75, 14.025], [-1.71, 4.9, 13.981], [0.508, 3.125, 14.145], [-8.594, 7.185, 13.913], [-6.434, 5.488, 13.994], [-4.351, 3.599, 13.951], [-2.209, 1.768, 13.784], [-0.053, -0.007, 13.978], [-8.896, 5.622, 11.639], [-6.726, 3.823, 11.639], [1.085, 7.87, 11.639], [3.255, 6.071, 11.639], [-5.858, 10.119, 11.639], [-3.689, 8.32, 11.639], [-1.519, 6.521, 11.639], [0.651, 4.722, 11.639], [2.821, 2.923, 11.639], [-6.292, 6.971, 11.639], [-4.123, 5.172, 11.639], [-1.953, 3.373, 11.639], [0.217, 1.574, 11.639], [-8.679, 7.196, 9.26], [-6.51, 5.397, 9.26], [-4.34, 3.598, 9.26], [-2.17, 1.799, 9.26], [0.0, 0.0, 9.26], [-3.472, 9.894, 9.26], [-1.302, 8.095, 9.26], [0.868, 6.296, 9.26], [3.038, 4.497, 9.26], [-6.076, 8.545, 9.26], [-3.906, 6.746, 9.26], [-1.736, 4.947, 9.26], [0.434, 3.148, 9.26], [2.821, 2.923, 7.0], [-6.292, 6.971, 7.0], [-4.123, 5.172, 7.0], [-1.953, 3.373, 7.0], [0.217, 1.574, 7.0], [-8.896, 5.622, 7.0], [-6.726, 3.823, 7.0], [1.085, 7.87, 7.0], [3.255, 6.071, 7.0], [-5.858, 10.119, 7.0], [-3.689, 8.32, 7.0], [-1.519, 6.521, 7.0], [0.651, 4.722, 7.0]]}, "structure_after_dft": {"cell_A": [[5.642, 5.847, 0.0], [-11.283, 5.847, 0.0], [0.0, 0.0, 25.893]], "symbols": ["Se", "Se", "Pd", "Pd", "Se", "Se", "Se", "Se", "Pd", "Pd", "Se", "Se", "Se", "Se", "Pd", "Pd", "Se", "Se", "Nb", "Nb", "Nb", "Nb", "Nb", "Nb", "Nb", "Nb", "Nb", "Nb", "Nb", "Nb", "Nb", "Nb", "Nb", "Nb", "Nb", "Nb", "Nb", "Nb", "Nb", "Nb", "Nb", "Nb", "Nb", "Nb", "Nb", "Nb", "Nb", "Nb", "Nb", "Nb", "Nb", "Nb", "Nb", "Nb", "Nb", "Nb", "Nb", "Nb", "Nb", "Nb", "Nb", "Nb", "Nb", "Nb", "Nb", "Nb", "Nb", "Nb", "Nb", "Nb"], "positions_A": [[-10.071, 10.634, 16.134], [-9.616, 13.276, 18.437], [-8.665, 12.642, 16.181], [-2.74, 14.49, 16.176], [-7.471, 14.846, 15.937], [-4.709, 12.947, 15.964], [-4.601, 3.834, 18.341], [-3.115, 8.601, 18.848], [-3.698, 4.894, 16.206], [0.273, 8.37, 16.345], [-1.678, 9.833, 15.911], [-1.632, 6.558, 15.914], [-3.695, 10.795, 18.481], [-2.212, 13.841, 18.545], [-1.92, 11.889, 17.201], [1.145, 14.883, 16.838], [-0.852, 16.122, 16.14], [0.279, 12.644, 16.221], [-3.536, 9.896, 14.013], [-1.309, 8.152, 13.921], [0.785, 6.314, 14.04], [3.006, 4.536, 14.029], [-6.046, 8.528, 14.143], [-3.81, 6.792, 14.001], [-1.754, 4.921, 13.944], [0.512, 3.118, 14.106], [-8.606, 7.153, 13.915], [-6.445, 5.47, 13.997], [-4.332, 3.56, 13.963], [-2.164, 1.767, 13.794], [-0.067, -0.028, 13.969], [-8.896, 5.622, 11.629], [-6.726, 3.823, 11.629], [1.085, 7.87, 11.629], [3.255, 6.071, 11.629], [-5.858, 10.119, 11.629], [-3.689, 8.32, 11.629], [-1.519, 6.521, 11.629], [0.651, 4.722, 11.629], [2.821, 2.923, 11.629], [-6.292, 6.971, 11.629], [-4.123, 5.172, 11.629], [-1.953, 3.373, 11.629], [0.217, 1.574, 11.629], [-8.679, 7.196, 9.292], [-6.51, 5.397, 9.292], [-4.34, 3.598, 9.292], [-2.17, 1.799, 9.292], [0.0, 0.0, 9.292], [-3.472, 9.894, 9.292], [-1.302, 8.095, 9.292], [0.868, 6.296, 9.292], [3.038, 4.497, 9.292], [-6.076, 8.545, 9.292], [-3.906, 6.746, 9.292], [-1.736, 4.947, 9.292], [0.434, 3.148, 9.292], [2.821, 2.923, 7.048], [-6.292, 6.971, 7.048], [-4.123, 5.172, 7.048], [-1.953, 3.373, 7.048], [0.217, 1.574, 7.048], [-8.896, 5.622, 7.048], [-6.726, 3.823, 7.048], [1.085, 7.87, 7.048], [3.255, 6.071, 7.048], [-5.858, 10.119, 7.048], [-3.689, 8.32, 7.048], [-1.519, 6.521, 7.048], [0.651, 4.722, 7.048]]}}, {"contact_thickness": "5 planes", "contact_strains": [0.0352, -0.0422], "area_A2": 98.95, "weight": 0.5, "values": {"electron_barrier_eV": 1.007, "hole_barrier_eV": 1.238, "work_function_of_slab_underside_eV": 4.688, "vacuum_level_change_on_adding_sheet_eV": 0.61, "rigid_work_of_separation_J_per_m2": 4.95, "spacing_between_outer_planes_A": 2.03}, "largest_force_eV_per_A": 0.04, "structure_from_learned_potential": {"cell_A": [[5.642, 5.847, 0.0], [-11.283, 5.847, 0.0], [0.0, 0.0, 28.24]], "symbols": ["Se", "Se", "Pd", "Pd", "Se", "Se", "Se", "Se", "Pd", "Pd", "Se", "Se", "Se", "Se", "Pd", "Pd", "Se", "Se", "Nb", "Nb", "Nb", "Nb", "Nb", "Nb", "Nb", "Nb", "Nb", "Nb", "Nb", "Nb", "Nb", "Nb", "Nb", "Nb", "Nb", "Nb", "Nb", "Nb", "Nb", "Nb", "Nb", "Nb", "Nb", "Nb", "Nb", "Nb", "Nb", "Nb", "Nb", "Nb", "Nb", "Nb", "Nb", "Nb", "Nb", "Nb", "Nb", "Nb", "Nb", "Nb", "Nb", "Nb", "Nb", "Nb", "Nb", "Nb", "Nb", "Nb", "Nb", "Nb", "Nb", "Nb", "Nb", "Nb", "Nb", "Nb", "Nb", "Nb", "Nb", "Nb", "Nb", "Nb", "Nb"], "positions_A": [[-7.954, 13.732, 20.695], [-6.528, 18.476, 21.24], [-7.049, 14.761, 18.587], [-3.189, 18.232, 18.725], [-5.129, 19.753, 18.232], [-5.054, 16.44, 18.296], [-1.451, 9.005, 20.908], [0.039, 12.032, 20.951], [0.378, 10.038, 19.683], [3.295, 13.093, 19.309], [1.345, 14.331, 18.494], [2.539, 10.821, 18.544], [-2.23, 14.617, 18.501], [-1.841, 17.26, 20.747], [-0.777, 16.607, 18.559], [5.137, 18.524, 18.607], [0.383, 18.84, 18.29], [3.179, 16.978, 18.32], [-3.523, 9.887, 16.317], [-1.373, 8.112, 16.336], [0.841, 6.355, 16.289], [2.954, 4.531, 16.448], [-6.118, 8.596, 16.386], [-3.874, 6.749, 16.51], [-1.607, 4.95, 16.364], [0.458, 3.1, 16.325], [-8.609, 7.173, 16.489], [-6.427, 5.386, 16.253], [-4.267, 3.685, 16.334], [-2.181, 1.798, 16.293], [-0.036, -0.03, 16.126], [-8.896, 5.622, 13.997], [-6.726, 3.823, 13.997], [1.085, 7.87, 13.997], [3.255, 6.071, 13.997], [-5.858, 10.119, 13.997], [-3.689, 8.32, 13.997], [-1.519, 6.521, 13.997], [0.651, 4.722, 13.997], [2.821, 2.923, 13.997], [-6.292, 6.971, 13.997], [-4.123, 5.172, 13.997], [-1.953, 3.373, 13.997], [0.217, 1.574, 13.997], [-8.679, 7.196, 11.623], [-6.51, 5.397, 11.623], [-4.34, 3.598, 11.623], [-2.17, 1.799, 11.623], [0.0, 0.0, 11.623], [-3.472, 9.894, 11.623], [-1.302, 8.095, 11.623], [0.868, 6.296, 11.623], [3.038, 4.497, 11.623], [-6.076, 8.545, 11.623], [-3.906, 6.746, 11.623], [-1.736, 4.947, 11.623], [0.434, 3.148, 11.623], [2.821, 2.923, 9.251], [-6.292, 6.971, 9.251], [-4.123, 5.172, 9.251], [-1.953, 3.373, 9.251], [0.217, 1.574, 9.251], [-8.896, 5.622, 9.251], [-6.726, 3.823, 9.251], [1.085, 7.87, 9.251], [3.255, 6.071, 9.251], [-5.858, 10.119, 9.251], [-3.689, 8.32, 9.251], [-1.519, 6.521, 9.251], [0.651, 4.722, 9.251], [3.038, 4.497, 7.0], [-6.076, 8.545, 7.0], [-3.906, 6.746, 7.0], [-1.736, 4.947, 7.0], [0.434, 3.148, 7.0], [-8.679, 7.196, 7.0], [-6.51, 5.397, 7.0], [-4.34, 3.598, 7.0], [-2.17, 1.799, 7.0], [0.0, 0.0, 7.0], [-3.472, 9.894, 7.0], [-1.302, 8.095, 7.0], [0.868, 6.296, 7.0]]}, "structure_after_dft": {"cell_A": [[5.642, 5.847, 0.0], [-11.283, 5.847, 0.0], [0.0, 0.0, 28.24]], "symbols": ["Se", "Se", "Pd", "Pd", "Se", "Se", "Se", "Se", "Pd", "Pd", "Se", "Se", "Se", "Se", "Pd", "Pd", "Se", "Se", "Nb", "Nb", "Nb", "Nb", "Nb", "Nb", "Nb", "Nb", "Nb", "Nb", "Nb", "Nb", "Nb", "Nb", "Nb", "Nb", "Nb", "Nb", "Nb", "Nb", "Nb", "Nb", "Nb", "Nb", "Nb", "Nb", "Nb", "Nb", "Nb", "Nb", "Nb", "Nb", "Nb", "Nb", "Nb", "Nb", "Nb", "Nb", "Nb", "Nb", "Nb", "Nb", "Nb", "Nb", "Nb", "Nb", "Nb", "Nb", "Nb", "Nb", "Nb", "Nb", "Nb", "Nb", "Nb", "Nb", "Nb", "Nb", "Nb", "Nb", "Nb", "Nb", "Nb", "Nb", "Nb"], "positions_A": [[-8.102, 13.746, 20.67], [-6.612, 18.553, 21.197], [-7.178, 14.788, 18.534], [-3.228, 18.276, 18.68], [-5.178, 19.723, 18.238], [-5.105, 16.453, 18.244], [-1.537, 9.047, 20.778], [-0.01, 12.042, 20.871], [0.254, 10.113, 19.484], [3.315, 13.105, 19.158], [1.318, 14.336, 18.451], [2.464, 10.857, 18.547], [-2.247, 14.686, 18.459], [-1.835, 17.343, 20.778], [-0.891, 16.721, 18.515], [5.067, 18.553, 18.514], [0.322, 18.901, 18.278], [3.088, 17.017, 18.288], [-3.527, 9.874, 16.288], [-1.373, 8.095, 16.319], [0.858, 6.35, 16.243], [2.954, 4.516, 16.365], [-6.104, 8.591, 16.352], [-3.884, 6.726, 16.466], [-1.643, 4.987, 16.319], [0.409, 3.123, 16.27], [-8.608, 7.173, 16.429], [-6.435, 5.359, 16.247], [-4.276, 3.662, 16.328], [-2.164, 1.759, 16.289], [0.01, -0.026, 16.124], [-8.896, 5.622, 13.969], [-6.726, 3.823, 13.969], [1.085, 7.87, 13.969], [3.255, 6.071, 13.969], [-5.858, 10.119, 13.969], [-3.689, 8.32, 13.969], [-1.519, 6.521, 13.969], [0.651, 4.722, 13.969], [2.821, 2.923, 13.969], [-6.292, 6.971, 13.969], [-4.123, 5.172, 13.969], [-1.953, 3.373, 13.969], [0.217, 1.574, 13.969], [-8.679, 7.196, 11.651], [-6.51, 5.397, 11.651], [-4.34, 3.598, 11.651], [-2.17, 1.799, 11.651], [0.0, 0.0, 11.651], [-3.472, 9.894, 11.651], [-1.302, 8.095, 11.651], [0.868, 6.296, 11.651], [3.038, 4.497, 11.651], [-6.076, 8.545, 11.651], [-3.906, 6.746, 11.651], [-1.736, 4.947, 11.651], [0.434, 3.148, 11.651], [2.821, 2.923, 9.294], [-6.292, 6.971, 9.294], [-4.123, 5.172, 9.294], [-1.953, 3.373, 9.294], [0.217, 1.574, 9.294], [-8.896, 5.622, 9.294], [-6.726, 3.823, 9.294], [1.085, 7.87, 9.294], [3.255, 6.071, 9.294], [-5.858, 10.119, 9.294], [-3.689, 8.32, 9.294], [-1.519, 6.521, 9.294], [0.651, 4.722, 9.294], [3.038, 4.497, 7.066], [-6.076, 8.545, 7.066], [-3.906, 6.746, 7.066], [-1.736, 4.947, 7.066], [0.434, 3.148, 7.066], [-8.679, 7.196, 7.066], [-6.51, 5.397, 7.066], [-4.34, 3.598, 7.066], [-2.17, 1.799, 7.066], [0.0, 0.0, 7.066], [-3.472, 9.894, 7.066], [-1.302, 8.095, 7.066], [0.868, 6.296, 7.066]]}}], "notes_on_the_results": {"notes": ["a bond in the sheet has changed by over 10%, so the barriers only say where the free sheet's edges would lie"]}, "run_times": ["starting structure from the learned potential PET-MAD, 2 runs (70 to 83 atoms): 84 to 114 s each on 16 vCPUs (AMD EPYC, Intel Xeon).", "r²SCAN+rVV10 relaxation in our DFT code, 2 runs (70 to 83 atoms): 573 to 744 s each on 16 vCPUs (AMD EPYC).", "r²SCAN+rVV10 single point in our DFT code, 2 runs (70 to 83 atoms): 260 to 690 s each on 60 vCPUs (Intel Xeon).", "r²SCAN+rVV10 single points on the whole and its two parts in our DFT code, 2 runs (70 to 83 atoms): 278 to 313 s each on 16 vCPUs (AMD EPYC)."]}